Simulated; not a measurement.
{"formula": "La2CoSi", "space_group": "R3m", "property": "one free layer's structure and bands, and the energy to peel it off the crystal", "method": {"name": "r²SCAN+rVV10", "program": "dft", "known_error": "Layers with moments or a Hubbard U are all but untested against measurement, and in our tests of r²SCAN+rVV10 on others its exfoliation energies lay within the wide scatter of measurements for three crystals and 35% under the one measurement for a fourth, and of gapless layers only graphene has been compared, whose work function it put 0.3 eV too low."}, "notes": ["Those differ slightly, which adds to the error of any difference between the runs, and can by itself fail a check.", "The layer's values leave out spin–orbit coupling.", "The free layer keeps the order of spins that it has within the crystal, though the crystal as a whole is antiferromagnetic, and no other was tried.", "r²SCAN can give a metal moments that the real one lacks, so the layer's may be false, and so may the bands that it has with them.", "The layer was relaxed with about 14 Å of vacuum between its images, keeping its symmetry, and wasn't tested for distortions or unstable vibrations. Its cell is converged to about 0.3% by its stress, with any steps made between relaxations in fixed cells.", "The space group and the ground state are the bulk crystal's, as are the sizes of the errors in the later notes, though their warnings about the method hold for the layer too.", "The remaining notes are on the crystal's structure and ground state.", "r²SCAN puts the magnetic metals Cr, Fe and Co too low in energy beside many of their compounds, so one that has been made can seem unstable, most of all where that element is among its competing phases.", "r²SCAN+rVV10 can give a metal moments that are too large, or that the real one lacks, and can choose the wrong order."], "caution": "Some of these results are doubtful; see the notes after them.", "structure": {"free_layer": {"layer_group_in_its_standard_setting": "p-6m2", "cell": {"a": 4.147, "b": 4.147, "gamma": 120.0}, "columns": ["element", "x", "y", "height_Å", "moment_within_its_sphere_μB"], "atoms": [["La", 0.0, 0.0, -1.786, -0.18], ["La", 0.0, 0.0, 1.786, -0.18], ["Co", 0.6667, 0.3333, 0.0, 0.61], ["Si", 0.3333, 0.6667, 0.0, -0.01]], "relaxed_in": "r²SCAN+rVV10"}, "bulk_crystal": {"cell": {"a": 4.11, "c": 22.111}, "sites": [["La", "3a", 0, 0, 0], ["La", "3a", 0, 0, 0.1691], ["Co", "3a", 0, 0, 0.4132], ["Si", "3a", 0, 0, 0.7525]], "relaxed_in": "r²SCAN+rVV10", "starting_structure": "a calculated one from the Alexandria database"}}, "values": {"exfoliation_energy_meV_per_Å2": 59.3, "exfoliation_energy_meV_per_atom": 217, "layer_band_gap_eV": 0.0, "layer_states_at_fermi_level_per_eV_per_atom": 0.44, "layer_gap_of_one_spin_eV": 0.19, "layer_work_function_eV": 3.0, "layer_magnetic_order": "ferrimagnetic", "layer_net_moment_μB_per_formula_unit": 1.0, "layer_thickness_between_outermost_nuclei_Å": 3.57, "layer_strain_when_freed_percent": 0.9, "layer_spacing_in_the_crystal_Å": 7.37, "shortest_contact_between_layers_Å": 4.34}, "ground_state": {"method": "r²SCAN+rVV10", "program": "dft", "energy_above_hull_meV_per_atom": 75, "magnetic_order": "antiferromagnetic"}, "notes_on_the_results": {"notes": ["The layer is a half-metal, whose Fermi level lies in the gap of one spin.", "The shortest contact between the crystal's layers is La–La, which may be partly a chemical bond, unlike those in the van der Waals crystals of our tests."]}, "run_times": {"this_property": ["r²SCAN+rVV10 single point, 5 runs (8 atoms, 980 k-points, spin-polarised): 52 s to 4.1 min each on 16 vCPUs (AMD EPYC), summing to 8.9 min.", "r²SCAN+rVV10 single point, 2 runs (4 atoms, 196 k-points, spin-polarised, cell with vacuum): 90 s to 3.3 min each on 4 vCPUs (AMD EPYC).", "r²SCAN+rVV10 relaxation in a fixed cell, with its SCF unconverged, 4 runs (4 atoms, 196 k-points, spin-polarised, cell with vacuum): from 77 s to 2.5 min on 16 vCPUs (AMD EPYC), summing to 8.2 min.", "r²SCAN+rVV10 relaxation in a fixed cell, 4 runs (4 atoms, 196 k-points, spin-polarised, cell with vacuum): from 2.6 min (3 steps) to 5.8 min (7 steps) on 16 vCPUs (AMD EPYC), summing to 17 min.", "r²SCAN+rVV10 single point with band energies, 2 runs (4 atoms, 196 k-points, bands at 96 k-points, spin-polarised, cell with vacuum): 66 s to 2.0 min each on 16 vCPUs (AMD EPYC).", "r²SCAN+rVV10 single point with band energies (4 atoms, 196 k-points, bands at 6 k-points, spin-polarised, cell with vacuum): 3.6 min on 4 vCPUs (AMD EPYC).", "Together these used 10 vCPU-hours."]}}